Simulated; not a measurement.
{"material": "R-3m HgIn(10-14) on P4/mmm MnPt(110)", "family": "joints between two conductors", "design": {"substrate": "MnPt", "film": "HgIn", "fit": 1}, "method": "One abrupt interface between two stoichiometric slabs in vacuum, at 0 K, with the film strained to the substrate. Indices are on the axes of each space group's standard setting. Each crystal was relaxed beforehand in r²SCAN+rVV10 in VASP. The learned potential PET-MAD ranked its faces and endings, and with D3 chose the arrangement, and but for magnetic metals and some other magnets set the film's thinning and inner displacements and each slab's far face, which DFT holds as they are. r²SCAN+rVV10 in our DFT code (PAW, 480 eV, dipole correction) relaxed up to 6 Å on each side of the interface, and the same atoms of each slab alone, for up to three pairs of endings. The values are those of the pair with the highest work of separation less the cost of its two cuts, which is the potential's less what the bare slabs gain in DFT.", "check_against_measurements": {"summary": "The works were compared with published values for 30 pairs. The 6 pairs of solid elements, whose values rest on estimated surface energies, were 0.27 J/m² off (root mean square), but the 24 of a metal on a carbide, nitride or boride, mostly measured as liquid drops and then raised by 28% (the median by which the solid metals' calculated surface energies exceed their liquids' measured surface tensions), were 1.3 J/m² too high on average, and their differences hardly beat predicting none (1.15 against 1.26 J/m²). The work functions of 41 faces, nearly all of elements, were 0.31 eV off, and 0.11 eV too low on average. Works between other compounds, and the distance, are unchecked. About a fifth of the library was added after this comparison: most of its magnets, ordered alloys and semimetals, every crystal of over 24 atoms, and those with Pr, Nd or a noble gas.", "properties": {"work of separation": {"bar": "missed, with an error in a change of 1.18 J/m², against a bar of 0.45 and 1.44 for predicting no change", "least_change_taken_as_resolved": "1.45 J/m²"}, "contact potential": {"bar": "missed, with an error in a change of 0.41 eV, against a bar of 0.30 and 0.82 for predicting no change", "least_change_taken_as_resolved": "0.45 eV"}}}, "warnings": ["r²SCAN often makes a magnetic metal's moments too large, as it may MnPt's.", "Nothing tests how far the two crystals would react in time, or whether this interface could be grown. Other faces, endings or oxygen contents can give very different values."], "caution": "Some of these results are doubtful; see the notes after them.", "substrate": {"formula": "MnPt", "space_group": "P4/mmm", "lattice_lengths_A": [2.826, 2.826, 3.649], "face": "(110)", "cells_in_the_ending": 1, "outer_planes_before_relaxing": "MnPt, MnPt at 2.0 Å", "on_the_relaxed_bare_face": "each element's outermost atom lies at a depth of 0.0 Å for Mn and 0.2 Å for Pt", "bare_work_function_eV": 4.59}, "film": {"formula": "HgIn", "space_group": "R-3m", "lattice_lengths_A": [3.67, 3.67, 12.975], "face": "(10-14)", "cells_in_the_ending": 1, "outer_planes_before_relaxing": "HgIn, HgIn at 2.3 Å", "on_the_relaxed_bare_face": "each element's outermost atom lies at a depth of 0.0 Å for Hg and 0.2 Å for In", "note": "The lattice lengths are the unstrained crystal's, and the bare levels the strained film's.", "bare_work_function_eV": 4.21}, "fit": "2 cells of HgIn(10-14) on 3 of MnPt(110), with [1-210] along [001], in 43.7 Å² and 60 atoms; the film is strained by −0.6% and −1.0% in the plane and +1.3% along its normal", "values": {"work_of_separation_J_per_m2": 2.41, "shortest_distance_across_A": 2.75, "contact_potential_eV": -0.38}, "standard_errors": {}, "definitions": {"work_of_separation_J_per_m2": "The energy to part the interface into two relaxed slabs, with the film still strained.", "shortest_distance_across_A": "The shortest distance between an atom of the substrate and one of the film.", "contact_potential_eV": "The film's work function less the substrate's, on the bare faces that join."}, "search": ["the learned potential PET-MAD, with D3's dispersion, relaxed 32 placings, and has a work of separation of 2.63 J/m² for this one", "MnPt ends, before relaxing and in one cell of its face, in MnPt, MnPt at 2.0 Å", "HgIn ends, before relaxing and in one cell of its face, in HgIn, HgIn at 2.3 Å", "MnPt's (110) is (100) on the fcc-like axes that are often used for it", "the potential has no spin, and was given V in place of Mn", "in the search, magnetic MnPt kept its bulk's structure throughout"], "other_endings": [], "bonding": "shortest distance across 2.75 Å (In–Pt, the film's atom first); contacts within 1.17 times their covalent radii and 0.7 Å of both atoms' shortest: In–Pt 9.1 per nm² at 2.75–3.07 Å, Hg–Pt 6.9 per nm² at 2.75–2.97 Å, Hg–Mn 6.9 per nm² at 2.76–2.98 Å, In–Mn 9.1 per nm² at 2.81–3.14 Å", "magnetism": ["bulk MnPt is antiferromagnetic, with 4.0 µB on Mn, which came lowest from 6 collinear starts in VASP's r²SCAN before it was relaxed, by 72 meV for each magnetic atom; longer and non-collinear orders weren't tried, and the real crystal's may differ", "in our DFT code's spheres, which differ from VASP's, its magnetic atoms nearest the interface have 4.0 to 4.1 µB on Mn, against 4.2 µB on Mn at the bare face; inside the slab they have 4.0 µB on Mn", "MnPt's cells are counted as magnetic ones, and its slab's moments needn't cancel", "with spins started as in the bulk, the joined cell has −0.3 µB, and its parts 0.0"], "moments_of_the_structures_atoms_bohr_magnetons": [-0.04, -4.23, 4.04, -0.01, 0.0, -4.02, 4.01, 0.0, 0.03, -3.95, 4.01, 0.08, -0.04, -4.23, 4.04, -0.01, -0.0, -4.02, 4.02, 0.0, 0.04, -3.98, 4.08, 0.08, -0.04, -4.23, 4.04, -0.01, -0.0, -4.02, 4.02, -0.01, 0.02, -3.96, 4.12, 0.07, 0.0, -0.0, -0.0, -0.0, -0.0, -0.0, -0.0, -0.0, -0.01, 0.0, -0.0, -0.03, -0.0, 0.0, 0.0, -0.0, 0.0, -0.0, -0.0, 0.0, -0.0, -0.01, 0.0, -0.02], "structure": {"cell_A": [[3.649, 0.0, 0.0], [0.0, 11.988, 0.0], [0.0, 0.0, 38.4]], "symbols": "Pt Mn Mn Pt Pt Mn Mn Pt Pt Mn Mn Pt Pt Mn Mn Pt Pt Mn Mn Pt Pt Mn Mn Pt Pt Mn Mn Pt Pt Mn Mn Pt Pt Mn Mn Pt Hg In Hg In Hg In Hg In Hg In Hg In Hg In Hg In Hg In Hg In Hg In Hg In", "substrate_atoms": 36, "positions_from_the_learned_potential_A": [[1.82, 0.0, 7.14], [0.0, 2.0, 7.14], [0.0, 0.0, 9.14], [1.82, 2.0, 9.14], [1.82, 0.0, 11.14], [0.0, 2.0, 11.14], [0.0, 0.0, 13.14], [1.82, 2.0, 13.14], [1.82, 0.0, 15.14], [0.0, 2.0, 15.14], [0.0, 0.0, 17.13], [1.82, 2.0, 17.13], [1.82, 4.0, 7.14], [0.0, 5.99, 7.14], [0.0, 4.0, 9.14], [1.82, 5.99, 9.14], [1.82, 4.0, 11.14], [0.0, 5.99, 11.14], [0.0, 4.0, 13.14], [1.82, 5.99, 13.14], [1.82, 4.0, 15.14], [0.0, 5.99, 15.14], [0.0, 4.0, 17.13], [1.82, 5.99, 17.13], [1.82, 7.99, 7.14], [0.0, 9.99, 7.14], [0.0, 7.99, 9.14], [1.82, 9.99, 9.14], [1.82, 7.99, 11.14], [0.0, 9.99, 11.14], [0.0, 7.99, 13.14], [1.82, 9.99, 13.14], [1.82, 7.99, 15.14], [0.0, 9.99, 15.14], [0.0, 7.99, 17.13], [1.82, 9.99, 17.13], [2.56, 1.05, 31.26], [2.56, 10.04, 30.82], [0.74, 11.61, 28.71], [0.74, 2.56, 28.6], [2.56, 9.38, 26.34], [2.56, 0.39, 26.34], [0.58, 1.01, 23.99], [0.67, 9.99, 24.06], [2.51, 11.06, 21.92], [1.92, 2.16, 21.65], [0.06, 2.48, 19.4], [1.8, 11.76, 19.29], [2.56, 7.05, 31.26], [2.56, 4.04, 30.82], [0.74, 5.62, 28.71], [0.74, 8.55, 28.6], [2.56, 3.39, 26.34], [2.56, 6.39, 26.34], [0.85, 6.99, 24.02], [0.83, 3.99, 24.03], [2.57, 5.17, 21.88], [3.48, 8.15, 21.59], [1.68, 8.37, 19.38], [3.62, 5.71, 19.27]], "relaxed_positions_A": [[1.82, 0.0, 7.14], [0.0, 2.0, 7.14], [0.0, 0.0, 9.14], [1.82, 2.0, 9.14], [1.82, 0.0, 11.14], [0.0, 2.0, 11.14], [-0.0, 0.0, 13.13], [1.82, 2.0, 13.13], [1.82, -0.0, 15.1], [0.0, 2.0, 15.16], [0.0, -0.0, 17.08], [1.84, 1.96, 17.13], [1.82, 4.0, 7.14], [0.0, 5.99, 7.14], [0.0, 4.0, 9.14], [1.82, 5.99, 9.14], [1.82, 4.0, 11.14], [0.0, 5.99, 11.14], [-0.0, 4.0, 13.14], [1.82, 5.99, 13.14], [1.82, 4.0, 15.13], [-0.01, 5.99, 15.18], [-0.0, 3.97, 17.09], [1.81, 6.0, 17.18], [1.82, 7.99, 7.14], [0.0, 9.99, 7.14], [0.0, 7.99, 9.14], [1.82, 9.99, 9.14], [1.82, 7.99, 11.14], [0.0, 9.99, 11.14], [-0.0, 7.98, 13.14], [1.82, 9.98, 13.13], [1.81, 7.98, 15.14], [-0.01, 9.99, 15.13], [-0.03, 8.02, 17.15], [1.81, 10.02, 17.07], [2.59, 1.12, 31.23], [2.59, 10.11, 30.79], [0.77, 11.68, 28.69], [0.76, 2.63, 28.57], [2.59, 9.46, 26.32], [2.59, 0.46, 26.32], [0.62, 1.04, 23.96], [0.72, 10.0, 24.02], [2.57, 11.1, 21.89], [2.02, 2.15, 21.64], [0.11, 2.4, 19.36], [1.81, 11.71, 19.24], [2.59, 7.12, 31.23], [2.59, 4.12, 30.79], [0.77, 5.69, 28.69], [0.76, 8.62, 28.57], [2.59, 3.46, 26.32], [2.59, 6.46, 26.32], [0.93, 7.01, 23.98], [0.81, 4.04, 24.05], [2.6, 5.11, 21.85], [3.42, 8.13, 21.6], [1.66, 8.48, 19.35], [3.66, 5.72, 19.29]], "largest_force_eV_per_A": 0.023}, "notes_on_the_results": {"warnings": ["In the joined cell, through much of the slab of HgIn, some distances between neighbours have changed by about 0.4 Å beyond any strain, so it may no longer have the structure that is named."]}, "run_times": ["structure search with the learned potential PET-MAD and D3 (60 atoms): 84 s on 16 vCPUs (AMD EPYC).", "r²SCAN+rVV10 relaxation of a slab in our DFT code, 3 runs (24 to 60 atoms): 40 to 546 s each on 16 vCPUs (AMD EPYC).", "r²SCAN+rVV10 single point of a slab in our DFT code (60 atoms): 176 s on 60 vCPUs (Intel Xeon).", "r²SCAN+rVV10 single point of a slab in our DFT code, 2 runs (24 to 36 atoms): 57 to 103 s each on 16 vCPUs (Intel Xeon)."]}